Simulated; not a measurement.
{"material": "amorphous SiO₂/largely crystalline HfO₂ with an oxide layer of 50% Ag and 50% Ba", "family": "dipole layers between amorphous silica and largely crystalline hafnia", "design": {"dopant": "Ag", "codopant": "Ba", "share": 50}, "added_cations_1e14_per_cm2": {"Ag": 3.63, "Ba": 3.63}, "method": "Learned potentials made this structure. NEP89 quenched the two films, and PET-MAD relaxed them, and then, with every mass set to 25 u, melted the middle of the stack at 5000 K, held it at 3200 K for 4.5 ps, cooled it to 1400 K in 9 ps and then to 100 K, and relaxed it. r²SCAN at 500 eV (PAW, Γ point, dipole correction) then relaxed it for up to 12 steps, towards 0.12 eV/Å. Atoms tagged 0 stayed where the potentials put them, and those tagged 2 moved as one body. The undoped stacks' and crystalline oxides' values were calculated beforehand in the DFT code, with the same PAW files. A threshold shift is the vacuum step of a blank, which is the same stack with a layer of HfO₂, less this stack's.", "check_against_measurements": "This method missed its check: for six elements, differences between mean shifts were 0.32 V off, where 0.25 was allowed and predicting no change gives 0.44. That supports a large change's direction, and not its size. The other quantities are unchecked. No measured shift was compared for Ag. No measured shift was compared for Ba.", "limits": "There is no silicon channel, gate metal or fixed charge, and the layer was put at the interface by hand. The potentials have no explicit long-range electrostatics. PET-MAD's energies favour large dipoles more than r²SCAN's do, so it probably exaggerates differences between layers. The slab's free faces can set its gap. The melt's height is fixed by an assumed volume for each oxide, which the added thickness mostly repeats.", "note": "This is one small glass. Its step scatters from glass to glass by 0.6 to 1.2 V, depending on the layer, so only the mean of many is a prediction. A state's shares are as the DFT code divides it among the atoms, and another division would give other shares.", "zero_of_the_shifts": "The blank only adds HfO₂ to HfO₂, which should shift nothing, yet its vacuum step lies 0.26 ± 0.05 V from that of the stack with no layer, for an unknown cause. So the zero of these shifts is unsure by about that much, and those from the blank were mostly more negative than the measured ones.", "threshold_shift_of_all_cells_V": {"mean": -1.157, "standard_error": 0.089, "cells": 121, "mean_from_the_stack_with_no_layer": -0.899}, "r2SCAN": {"vacuum_step_hafnia_less_silica_eV": -1.282, "slab_gap_eV": 2.838, "highest_filled_state_shares": {"O": 0.36, "Si": 0.02, "Hf": 0.01, "Ag": 0.61, "Ba": 0.0}, "lowest_empty_state_shares": {"O": 0.52, "Si": 0.07, "Hf": 0.09, "Ag": 0.26, "Ba": 0.06}, "threshold_shift_V": -0.336, "largest_force_left_eV_per_angstrom": 0.263, "dopants": {"Ag": {"effective_coordination_number": 2.38, "oxygen_bond_angstrom": 2.15, "share_of_its_oxygens_on_Si": 0.88, "share_of_its_oxygens_on_Hf": 0.25}, "Ba": {"effective_coordination_number": 5.41, "oxygen_bond_angstrom": 2.707, "share_of_its_oxygens_on_Si": 0.53, "share_of_its_oxygens_on_Hf": 0.63}}, "Si_O_Si_bridges": 40, "oxygens_on_one_Si": 15, "O_O_bonds": 0}, "structure_from_the_learned_potentials": {"cell_angstrom": [10.5, 10.5, 29.0], "elements": "O O O O Si O Si O O O O O Si O O Si Si Si O Si Si O O O Si O Si O O Si O O O Si O O O O O Si Si O O Si O O O O O Si Si O O O O O O Si Si O Si O O O Si Si O O Si O O Si O O Hf Hf O O O O O O O O O Hf Hf O Hf O Hf Hf Hf Hf O O Hf O Hf O O O O O O O O Hf Hf O Hf Hf Hf O O O Hf O O O O O O Hf O Hf O O O O O O Hf Hf O O O Hf O O O O Hf Hf Ag Ba Ba Ba O Ba Ag Ag O O O Ag O O", "tags": "10110000110111101011100100001110110111110001000101110100000011100101001011211212112221121211122221221211121222221122222121121111121221211112221211111111111111", "positions_angstrom": [[3.441, 9.141, 9.222], [8.443, 6.073, 7.732], [1.273, 3.641, 13.922], [7.308, 9.26, 13.305], [9.724, 2.888, 8.214], [2.887, 0.908, 7.918], [4.263, 3.494, 6.886], [10.034, 6.24, 5.722], [0.669, 8.876, 10.118], [6.44, 5.359, 12.401], [4.219, 4.968, 6.219], [10.044, 6.564, 10.074], [4.33, 3.108, 10.02], [4.766, 7.157, 10.514], [0.771, 7.379, 12.334], [7.697, 0.242, 5.743], [6.974, 4.534, 11.158], [8.454, 5.959, 6.099], [7.072, 1.646, 9.842], [0.802, 7.338, 10.752], [6.003, 0.582, 10.357], [3.634, 6.554, 8.081], [2.22, 6.694, 5.916], [8.097, 3.367, 11.506], [1.938, 1.7, 6.832], [7.77, 4.581, 5.509], [6.352, 8.117, 6.003], [4.83, 7.526, 5.858], [7.748, 5.448, 10.059], [7.324, 0.296, 12.892], [9.382, 0.377, 14.995], [3.028, 2.708, 6.13], [8.897, 8.868, 8.927], [9.075, 5.641, 9.172], [8.655, 2.882, 7.026], [9.502, 1.983, 9.569], [1.435, 9.505, 14.485], [2.085, 0.632, 10.556], [4.531, 1.19, 9.876], [8.387, 1.975, 10.739], [7.491, 9.409, 8.386], [9.236, 10.458, 5.3], [0.541, 7.594, 7.817], [3.079, 0.237, 9.394], [6.641, 9.567, 5.271], [3.904, 3.24, 8.478], [10.012, 4.357, 8.848], [6.476, 9.712, 9.649], [6.643, 8.289, 7.586], [3.607, 7.467, 9.482], [8.399, 1.633, 15.27], [2.734, 9.379, 16.625], [7.672, 0.173, 7.377], [2.928, 6.905, 18.216], [0.144, 10.117, 7.584], [0.609, 8.67, 5.416], [5.844, 3.1, 6.715], [0.024, 8.908, 8.665], [0.727, 7.261, 6.217], [7.322, 1.73, 5.191], [0.263, 6.952, 16.464], [3.319, 3.495, 11.142], [2.252, 6.852, 10.207], [1.306, 0.767, 5.659], [0.179, 10.134, 5.954], [2.512, 8.508, 15.202], [0.671, 2.4, 7.632], [5.752, 3.786, 10.33], [3.73, 6.478, 6.483], [7.495, 7.1, 5.457], [5.962, 0.528, 11.963], [7.357, 3.101, 6.097], [2.243, 9.026, 19.579], [4.949, 1.835, 20.142], [7.462, 7.064, 23.381], [3.958, 5.368, 17.296], [5.112, 3.813, 17.92], [8.609, 1.815, 23.809], [5.072, 5.755, 15.766], [8.936, 3.566, 21.996], [7.416, 1.602, 19.676], [0.335, 7.02, 18.119], [3.359, 5.311, 23.806], [0.962, 3.562, 21.803], [0.922, 8.814, 23.761], [6.093, 0.12, 19.673], [1.102, 3.498, 19.65], [8.611, 8.813, 23.809], [6.131, 3.475, 19.634], [6.21, 3.567, 21.796], [0.989, 0.108, 19.717], [0.409, 10.356, 16.013], [1.492, 6.648, 19.731], [7.462, 3.565, 23.382], [3.365, 8.818, 23.805], [6.169, 8.816, 23.75], [4.801, 8.817, 22.276], [10.167, 1.81, 20.156], [10.053, 8.815, 22.287], [3.364, 1.815, 23.805], [9.16, 3.057, 15.214], [3.681, 3.565, 21.988], [5.04, 10.332, 17.989], [9.816, 8.325, 16.383], [10.207, 8.802, 20.166], [3.685, 7.065, 21.996], [0.012, 3.331, 17.95], [4.801, 1.817, 22.275], [7.464, 0.064, 23.382], [0.92, 1.816, 23.764], [10.052, 1.816, 22.288], [2.214, 3.563, 23.386], [0.68, 3.624, 15.77], [7.853, 3.852, 18.677], [8.934, 7.068, 21.991], [6.164, 5.316, 23.753], [2.214, 7.065, 23.386], [6.211, 7.063, 21.794], [0.963, 7.068, 21.802], [5.515, 5.395, 20.091], [3.684, 0.068, 21.989], [2.483, 4.228, 16.602], [8.047, 6.805, 18.52], [2.219, 0.064, 23.387], [2.099, 1.68, 19.231], [6.409, 7.191, 19.588], [10.164, 5.55, 15.975], [7.495, 9.177, 19.28], [1.205, 1.631, 16.063], [0.917, 5.319, 23.754], [2.494, 4.899, 19.582], [8.607, 5.318, 23.805], [4.798, 5.314, 22.278], [3.796, 8.726, 18.348], [6.168, 1.818, 23.749], [5.005, 8.779, 20.155], [0.024, 5.282, 20.198], [8.89, 2.173, 18.462], [5.362, 7.399, 17.92], [8.937, 0.065, 21.996], [0.963, 0.064, 21.806], [6.212, 0.064, 21.796], [9.211, 8.436, 18.5], [10.048, 5.318, 22.281], [1.673, 2.321, 12.185], [7.524, 4.864, 16.373], [3.636, 1.792, 17.077], [3.904, 5.744, 12.574], [7.863, 1.559, 16.812], [6.073, 8.224, 15.307], [0.719, 5.473, 13.15], [6.57, 7.838, 11.665], [3.801, 8.149, 14.375], [10.217, 10.448, 18.044], [8.551, 0.809, 11.877], [1.553, 9.994, 12.341], [7.207, 1.347, 14.171], [1.673, 7.17, 15.681]]}, "structure_after_r2SCAN": {"cell_angstrom": [10.5, 10.5, 29.0], "elements": "O O O O Si O Si O O O O O Si O O Si Si Si O Si Si O O O Si O Si O O Si O O O Si O O O O O Si Si O O Si O O O O O Si Si O O O O O O Si Si O Si O O O Si Si O O Si O O Si O O Hf Hf O O O O O O O O O Hf Hf O Hf O Hf Hf Hf Hf O O Hf O Hf O O O O O O O O Hf Hf O Hf Hf Hf O O O Hf O O O O O O Hf O Hf O O O O O O Hf Hf O O O Hf O O O O Hf Hf Ag Ba Ba Ba O Ba Ag Ag O O O Ag O O", "tags": "10110000110111101011100100001110110111110001000101110100000011100101001011211212112221121211122221221211121222221122222121121111121221211112221211111111111111", "positions_angstrom": [[3.456, 9.062, 9.218], [8.443, 6.073, 7.732], [1.25, 3.227, 13.548], [7.472, 8.949, 12.858], [9.724, 2.888, 8.214], [2.887, 0.908, 7.918], [4.263, 3.494, 6.886], [10.034, 6.24, 5.722], [0.579, 8.809, 10.158], [6.678, 5.309, 12.481], [4.219, 4.968, 6.219], [9.855, 6.556, 10.077], [4.25, 3.047, 10.034], [4.579, 6.938, 10.568], [0.626, 7.111, 12.312], [7.697, 0.242, 5.743], [6.997, 4.428, 11.202], [8.454, 5.959, 6.099], [7.022, 1.687, 9.827], [0.67, 7.243, 10.741], [5.989, 0.589, 10.348], [3.634, 6.554, 8.081], [2.22, 6.694, 5.916], [8.118, 3.258, 11.551], [1.938, 1.7, 6.832], [7.77, 4.581, 5.509], [6.352, 8.117, 6.003], [4.83, 7.526, 5.858], [7.637, 5.203, 9.938], [7.442, 0.02, 12.704], [9.801, -0.362, 14.465], [3.028, 2.708, 6.13], [8.891, 8.877, 8.911], [8.997, 5.576, 9.16], [8.655, 2.882, 7.026], [9.489, 1.953, 9.53], [2.084, 8.844, 14.1], [1.993, 0.487, 10.41], [4.489, 1.141, 9.902], [8.386, 1.915, 10.694], [7.491, 9.409, 8.386], [9.236, 10.458, 5.3], [0.541, 7.594, 7.817], [3.083, 0.153, 9.336], [6.641, 9.567, 5.271], [3.904, 3.24, 8.478], [10.012, 4.357, 8.848], [6.455, 9.738, 9.615], [6.643, 8.289, 7.586], [3.492, 7.368, 9.5], [8.79, 0.715, 15.141], [3.202, 8.658, 16.333], [7.672, 0.173, 7.377], [3.542, 6.109, 17.646], [0.144, 10.117, 7.584], [0.609, 8.67, 5.416], [5.844, 3.1, 6.715], [0.024, 8.908, 8.665], [0.727, 7.261, 6.217], [7.322, 1.73, 5.191], [0.826, 6.211, 15.966], [3.111, 3.353, 11.042], [2.083, 6.79, 10.093], [1.306, 0.767, 5.659], [0.179, 10.134, 5.954], [3.102, 7.849, 14.896], [0.671, 2.4, 7.632], [5.614, 3.7, 10.625], [3.73, 6.478, 6.483], [7.495, 7.1, 5.457], [6.018, 0.462, 11.959], [7.357, 3.101, 6.097], [2.966, 8.143, 19.153], [5.622, 0.974, 19.643], [8.185, 6.211, 22.865], [4.481, 4.464, 16.87], [5.703, 2.917, 17.416], [9.332, 0.961, 23.293], [5.435, 4.85, 15.255], [9.659, 2.712, 21.48], [8.116, 0.811, 19.28], [0.982, 6.293, 17.604], [4.082, 4.457, 23.29], [1.685, 2.708, 21.287], [1.646, 7.96, 23.245], [6.793, -0.693, 19.143], [1.84, 2.655, 19.166], [9.334, 7.959, 23.293], [6.764, 2.614, 19.116], [6.933, 2.713, 21.28], [1.725, -0.75, 19.193], [0.859, 9.619, 15.494], [2.151, 5.861, 19.194], [8.185, 2.711, 22.866], [4.088, 7.964, 23.289], [6.892, 7.962, 23.234], [5.524, 7.963, 21.76], [10.875, 0.948, 19.646], [10.776, 7.961, 21.771], [4.087, 0.961, 23.289], [9.543, 2.138, 15.397], [4.404, 2.711, 21.472], [5.663, 9.521, 17.504], [10.36, 7.562, 15.869], [10.913, 7.95, 19.653], [4.408, 6.212, 21.48], [0.666, 2.559, 17.562], [5.524, 0.963, 21.759], [8.188, -0.79, 22.866], [1.643, 0.962, 23.248], [10.776, 0.962, 21.772], [2.938, 2.71, 22.87], [1.143, 2.848, 15.458], [8.445, 2.977, 18.092], [9.657, 6.214, 21.475], [6.887, 4.462, 23.237], [2.938, 6.211, 22.87], [6.934, 6.21, 21.278], [1.686, 6.214, 21.286], [6.194, 4.544, 19.573], [4.407, -0.786, 21.473], [3.006, 3.376, 16.091], [8.731, 5.992, 18.018], [2.942, -0.79, 22.871], [2.799, 0.832, 18.68], [7.092, 6.357, 19.076], [10.673, 4.808, 15.585], [8.172, 8.328, 18.86], [1.706, 0.868, 15.53], [1.64, 4.465, 23.238], [3.195, 4.085, 18.979], [9.33, 4.464, 23.289], [5.521, 4.46, 21.762], [4.498, 7.884, 17.862], [6.892, 0.964, 23.233], [5.701, 7.94, 19.637], [0.75, 4.451, 19.686], [9.55, 1.332, 17.998], [6.034, 6.522, 17.415], [9.66, -0.789, 21.48], [1.686, -0.79, 21.29], [6.935, -0.79, 21.28], [9.853, 7.672, 18.012], [10.772, 4.464, 21.765], [1.435, 1.951, 11.892], [8.017, 4.183, 15.978], [4.255, 0.888, 16.406], [3.985, 5.168, 12.75], [8.425, 0.234, 16.646], [6.854, 7.119, 14.504], [0.675, 5.095, 12.814], [6.232, 7.881, 11.437], [4.455, 7.539, 14.162], [10.915, 9.628, 17.555], [8.594, 0.671, 11.714], [1.887, 9.708, 12.159], [7.48, 0.807, 14.154], [2.225, 6.457, 15.151]]}, "run_times": ["melt and quench of 2 cells with the learned potential PET-MAD, 64 runs (158 atoms): 1,926 to 5,491 s each on 4 vCPUs (AMD EPYC, Intel Xeon).", "r²SCAN relaxation, 122 runs (158 atoms): 113 to 1,238 s each on 16 vCPUs (AMD EPYC, Intel Xeon).", "HSE06 single point, 3 runs (158 atoms): 436 to 869 s each on 16 vCPUs (AMD EPYC, Intel Xeon)."]}